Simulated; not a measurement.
{"step": "POF3* → PF3* + O*", "face": "Pt(111)", "about": "Part of a network of reactions for the thermal atomic layer deposition of Pt on itself. The slab was cut from the crystal at rev-vdW-DF2's lattice (a = 3.954 Å), and is 6.8 Å thick, with its lowest 50% of atoms held. In rev-vdW-DF2's tests of this slab with Cl, CO and an adatom, a finer k-mesh than the energies' moved an energy of adsorption by up to 0.02 eV (1.5%), a wider cell (where the site was the same) by 0.03 eV (1.7%), and more held layers by 0.04 eV (2.7%), where the percentages are of those energies' mean size.", "method": "Plane-wave PAW DFT in our DFT code. rev-vdW-DF2 made the structures and vibrations, from starts that learned potentials proposed, and r²SCAN+rVV10, optB88-vdW and RPBE are single points on those structures. optB88-vdW is close kin to rev-vdW-DF2, so their agreement shows little, and RPBE has no dispersion, so it binds large fragments too weakly. A star marks what is adsorbed. Each fragment is alone in its cell on a clean face, where a film that grows is crowded and rough. Energies are electronic, with no zero-point energy unless they say so. The slab is Pt76, with its lowest 38 atoms held, in a cell of 1.29 nm² by 22.5 Å, with a dipole correction. Its k-mesh is 2×2 shifted for structures and 3×3 shifted for energies, which are extrapolated from a Gaussian smearing of 0.2 eV. Each energy had a search for lower electronic states. rev-vdW-DF2's also tested for a magnet, and the other methods have spin only where it found one. Wavenumbers are with the slab held still, so by the reduced mass the stretch of a bond to one of its atoms is too low, by up to about half where that atom is much the lighter. Reactants and products are each at their lowest found, and apart, from runs that aren't among those timed here. Free molecules and solids were relaxed in rev-vdW-DF2 too, in cells and meshes of their own, and each method has one cutoff for them and the slab. Atoms count as bonded within 1.22 times the sum of their covalent radii plus 0.1 Å, and hollows of different stacking aren't told apart.", "search": "The learned potential PET-MAD began 18 scans and 40 guesses with the bonds half made, and refined the lowest, which it also tried at 24 other places. Another learned potential climbed from 32 copies of the lowest tops. DFT tried 2 of the lowest paths, and a lower one may exist. Moves between sites and conformers are taken to be faster than the step. One calculator jumped between all these structures, which is the likely cause of any warning on its trajectory's energy.", "known_errors": ["Against 15 barriers of small molecules on Ru, Rh, Ir and NiAl, derived from measurements (three are those of functionals that match molecular beams, one of them RPBE), the mean absolute error was 0.41 eV (46% of the mean size) in rev-vdW-DF2, 0.50 (55%) in r²SCAN+rVV10, 0.35 (39%) in optB88-vdW and 0.16 (18%) in RPBE. On average rev-vdW-DF2 put the 7 from the gas 0.56 eV (77%) too low, the 5 splittings on the surface 0.29 eV (31%) too low and the 3 recombinations 0.28 eV (22%) too high. In rev-vdW-DF2, 29 differences between them of over 0.2 eV (0.87 on average) were 58% off, and 86% had the right sign. So rev-vdW-DF2 missed our pass mark (0.2 eV and 25%, with differences under 50% off and 85% right in sign). RPBE met it. Trends between faces are barely tested. No measured case had a halogen, a precursor or a large ligand, or was on Mo or a silicide.", "A random 162 steps were searched again on PET-MAD alone, about three times as hard and from another seed. In rev-vdW-DF2 its top was over 0.1 eV lower (about 14% of a typical barrier) in 24, and that much higher in 11. Only 10 of the lower ones were converged saddles that lead to the products, and those were at most 0.5 eV lower.", "As a test of the program alone, VASP made r²SCAN+rVV10 single points on the same structures for 1099 steps of smaller fragments without spin. Its barriers differed from our DFT code's by a mean 0.004 eV (0.6% of their mean size), and by at most 0.03."], "outcome": "The top is a saddle that was converged on DFT's forces, with a negative curvature along its mode. DFT relaxations from its two sides gave the structures before and after it. Those could stop at 0.05 eV/Å, so either may be a shelf and no true minimum.", "top_above_the_reactants_eV": {"rev-vdW-DF2": 0.66, "r²SCAN+rVV10": 0.58, "optB88-vdW": 0.74, "RPBE": 1.17, "range": "0.59 eV, 75% of their mean size (0.16 eV without RPBE)"}, "top_above_the_free_molecule_eV": {"rev-vdW-DF2": 0.36, "r²SCAN+rVV10": 0.12, "optB88-vdW": 0.36, "RPBE": 1.36, "range": "1.24 eV, 225% of their mean size (0.24 eV without RPBE)", "signs": "agree"}, "reaction_energy_eV": {"rev-vdW-DF2": -0.02, "r²SCAN+rVV10": -0.2, "optB88-vdW": 0.09, "RPBE": 0.48, "range": "0.68 eV, 344% of their mean size (0.29 eV without RPBE)", "signs": "differ"}, "rates": {"about": "By transition-state theory, at kT/h over the highest in free energy of the top and the two sides, with no tunnelling, diffusion or count of equivalent paths. Where two fragments meet, a constant is per site, and is to be multiplied by both coverages. The adsorbate's atoms vibrate harmonically on a rigid slab, with imaginary modes and those under 50 cm⁻¹ raised to that, which understates the entropy of what is loosely bound.", "°C": [200, 300, 400], "forward": {"rev-vdW-DF2_zero_point_change_to_the_top_eV": -0.05, "rev-vdW-DF2_prefactor_over_the_top_at_300_°C_per_s": "1.0e+11", "log10_rate_constant_per_s": {"rev-vdW-DF2": [4.5, 5.7, 6.5], "r²SCAN+rVV10": [5.3, 6.3, 7.0], "optB88-vdW": [3.6, 4.9, 5.8], "RPBE": [-0.9, 1.2, 2.7], "range": [6.2, 5.1, 4.3], "range_without_RPBE": [1.7, 1.4, 1.2]}}, "backward": {"rev-vdW-DF2_zero_point_change_to_the_top_eV": -0.01, "rev-vdW-DF2_prefactor_over_the_top_at_300_°C_per_s": "2.1e+12", "log10_rate_constant_per_s": {"rev-vdW-DF2": [5.2, 6.5, 7.4], "r²SCAN+rVV10": [4.2, 5.6, 6.6], "optB88-vdW": [5.5, 6.7, 7.6], "RPBE": [5.1, 6.4, 7.3], "range": [1.3, 1.1, 1.0], "range_without_RPBE": [1.3, 1.1, 1.0]}}, "from_the_gas": {"about": "Of an ideal gas that is trapped at every collision, and then either leaves or takes this step, on 15 sites a nm².", "collisions_per_site_and_s_at_10_Pa": [7900.0, 7200.0, 6600.0], "log10_chance_per_collision": {"rev-vdW-DF2": [-8.3, -7.5, -6.9], "r²SCAN+rVV10": [-5.7, -5.3, -5.0], "optB88-vdW": [-8.3, -7.5, -6.9], "RPBE": [-18.9, -16.3, -14.4], "range": [13.2, 11.0, 9.4], "range_without_RPBE": [2.6, 2.2, 1.9]}}}, "in_rev-vdW-DF2": {"apart": {"POF3*": "no bond to the slab", "PF3*": "P to 1 Pt", "O*": "O to 3 Pt"}, "along_the_path": {"before": {"eV_against_the_top_on_the_structures_mesh": -0.24, "parting_O1–P2_Å": 1.77, "bonded": "O to 2 Pt; P to 1 Pt"}, "top": {"eV_against_the_top_on_the_structures_mesh": 0.0, "parting_O1–P2_Å": 2.55, "bonded": "O to 2 Pt; P to 1 Pt"}, "after": {"eV_against_the_top_on_the_structures_mesh": 0.0, "parting_O1–P2_Å": 2.62, "bonded": "O to 2 Pt; P to 1 Pt"}}, "at_the_top": {"bonds_to_the_slab_Å": {"O1–Pt(s)": [1.99, 2.0], "P2–Pt(s)": [2.19]}, "own_bonds_Å": {"P2–F3": 1.57, "P2–F4": 1.56, "P2–F5": 1.56}, "bader_charge_e": -0.41, "bader_charges_e": {"O1": -0.71, "P2": 2.67, "F3": -0.79, "F4": -0.79, "F5": -0.79}, "work_function_eV": {"clean": 5.95, "with_it": 5.91}, "d_band_centre_of_the_bonded_atoms_when_clean_eV": -2.18, "largest_move_of_a_slab_atom_Å": 0.23, "wavenumbers_cm-1": "6i 41 78 114 186 202 203 327 366 398 476 498 824 851 880", "structure_Å": "O1 0.00 0.00 1.44; P2 -1.43 1.92 2.33; F3 -2.27 3.05 3.03; F4 -0.09 2.14 3.09; F5 -2.03 0.70 3.09; Pt(s) -1.07 -1.00 0.09; Pt(s) 1.27 0.74 0.09; Pt(s) -1.52 2.04 0.15"}}, "notes": ["In RPBE the reactant lies above the free molecule at this structure, so that method's rates here mean little.", "No barrier was sought between the gas and its adsorbed state."], "run_times": ["a search for a fragment's poses with the learned potential PET-MAD (81 atoms): 448 s on 16 vCPUs (AMD EPYC).", "a search for a step's saddles with the learned potential PET-MAD (81 atoms): 622 s on 16 vCPUs (AMD EPYC).", "rev-vdW-DF2 search for a saddle and its ends in our DFT code, with the learned potential PET-MAD choosing the steps (81 atoms): 725 s on 16 vCPUs (AMD EPYC).", "rev-vdW-DF2 relaxation of a slab in our DFT code (76 atoms): 85 s on 16 vCPUs (Intel Xeon).", "rev-vdW-DF2 single point on a slab in our DFT code, with a search for lower electronic states, 3 runs (76 to 81 atoms): 46 to 1,196 s each on 16 vCPUs (AMD EPYC, Intel Xeon).", "r²SCAN+rVV10 single point on a slab in our DFT code, with a search for lower electronic states, 2 runs (76 to 81 atoms): 208 to 693 s each on 16 vCPUs (AMD EPYC, Intel Xeon).", "optB88-vdW single point on a slab in our DFT code, with a search for lower electronic states, 2 runs (76 to 81 atoms): 71 to 132 s each on 16 vCPUs (AMD EPYC, Intel Xeon).", "RPBE single point on a slab in our DFT code, with a search for lower electronic states, 2 runs (76 to 81 atoms): 48 to 78 s each on 16 vCPUs (AMD EPYC).", "searches for saddles and their ends with a learned potential, and not DFT (81 atoms): 21 s on one shared H100.", "rev-vdW-DF2 force constants of an adsorbate by finite differences in our DFT code (81 atoms): 806 s on 16 vCPUs (Intel Xeon)."]}